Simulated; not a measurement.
{"material": "amorphous P₁₀Se₇₇S₁₃", "family": "infrared chalcogenide glasses", "design": {"base": "Se", "second": "P", "second_percent": 10, "third": "S", "third_percent": 13, "fourth": null, "fourth_percent": 0}, "nominal_atomic_percent": {"P": 10.0, "S": 13.0, "Se": 77.0}, "method": "One cell of this glass, which learned potentials quenched from the melt and DFT then relaxed. One cell's values scatter about the glass's. The melts were cooled under a load, which was chosen to bring six trial glasses near their measured densities. So fast a quench leaves more disorder than a real glass has, and the composition may really crystallise or unmix. VASP then calculated the cells in r²SCAN+rVV10 at one k-point, without spin. A learned potential proposes how the ions follow a strain or a field, and directions in which it slides are pinned. That can leave one cell's modulus a fifth too high. The moduli are Voigt's averages, an upper bound. Neighbours are counted within 0.4 Å of the sum of their covalent radii but not across four-membered rings, and their means are over the atoms. The mean bond length averages each kind of bond's median. The formation energy is from the elements' crystals and molecules, with no correction. The electrons' responses are plain r²SCAN's. The spectrum is of independent electrons on a finer mesh, with the empty bands raised by HSE06's shift. Tauc's line is fitted where α is 100,000 to 400,000 per cm. The index is at 1550 nm, from that spectrum alone. The index leaves out the defects' absorption, below the Tauc gap or under 0.25 eV in r²SCAN. A nearly gapless cell's index can be a fifth from the others'.", "check_against_measurements": {"summary": "Against measurements on chalcogenide films and glasses, this method's mean error, and its root-mean-square error in a change, were: density 3% low and 4% (32 cases, and 1 with no value); Young's modulus 14% low and 20% (32 cases); index 7% high and 11% (18 cases); dielectric constant κ 4% high and 24% (8 cases, and 2 with no value); Tauc gap 22% low and 29% (27 cases). Over amorphous materials of all sorts, they were 1% high and 2% for 50 bond lengths, and 1% high and 13% for 53 coordination numbers. Between like materials the Tauc gap did no better than predicting no change. There were too few cases to judge dielectric constant κ. No formation energy or thermal conductivity was compared.", "properties": {"density": {"bar": "met", "least_change_taken_as_resolved": "10%"}, "Young's modulus": {"bar": "missed, with an error in a change of 20%, against a bar of 13% and 44% for predicting no change", "least_change_taken_as_resolved": "22%"}, "refractive index": {"bar": "missed, with an error in a change of 11%, against a bar of 3.5% and 22% for predicting no change", "least_change_taken_as_resolved": "13%"}, "mean bond length": {"bar": "missed, with an error in a change of 2.7% among films, against a bar of 2% and 22% for predicting no change", "least_change_taken_as_resolved": "4%"}, "mean coordination number": {"bar": "missed, with an error in a change of 13% (15% among films), against a bar of 10% and 69% for predicting no change", "least_change_taken_as_resolved": "17%"}}, "failed": {"Tauc gap, between like materials": "an error in a change of 29%, against a bar of 9% and 24% for predicting no change"}}, "atoms_in_the_cell": {"P": 10, "S": 13, "Se": 77}, "density_g_per_cm3": 3.757, "youngs_modulus_gpa": 12.566, "mean_coordination": 2.1, "mean_bond_length_angstrom": 2.301, "formation_energy_ev_per_atom": 0.051, "static_dielectric_constant": 8.664, "refractive_index": 2.559, "tauc_gap_ev": 1.566, "bulk_modulus_gpa": 10.324, "shear_modulus_gpa": 4.844, "electronic_dielectric_constant": 6.492, "hse06_gap_between_levels_at_gamma_ev": 1.646, "failures": [], "structure_from_the_learned_potential": {"cubic_cell_side_angstrom": 14.448, "positions_angstrom": {"P": [[6.187, 4.468, 12.921], [10.346, 11.559, 0.424], [9.481, 10.458, 7.253], [11.611, 5.239, 9.474], [3.003, 5.649, 11.704], [1.369, 6.776, 1.527], [3.669, 6.277, 4.045], [8.352, 5.559, 8.49], [11.778, 4.208, 12.722], [2.316, 8.543, 6.233]], "S": [[1.175, 5.166, 0.133], [7.26, 5.912, 6.697], [3.491, 6.767, 6.1], [12.03, 6.089, 13.056], [5.396, 2.557, 12.313], [2.892, 9.356, 7.914], [8.598, 7.111, 9.633], [11.132, 9.445, 10.626], [1.45, 0.084, 0.671], [3.357, 7.526, 10.796], [2.718, 8.131, 1.237], [8.116, 12.076, 7.515], [6.308, 1.043, 5.259]], "Se": [[10.259, 3.38, 14.19], [13.283, 9.031, 2.787], [10.735, 13.198, 1.91], [7.1, 0.638, 0.352], [3.504, 2.73, 1.231], [7.841, 2.588, 5.804], [4.657, 4.221, 4.397], [6.907, 12.772, 0.034], [0.267, 7.966, 5.88], [13.648, 7.314, 1.217], [2.743, 9.961, 4.519], [14.311, 12.066, 6.919], [0.936, 6.147, 12.605], [4.344, 13.015, 8.287], [10.264, 4.643, 7.693], [13.376, 1.099, 11.554], [4.262, 5.49, 13.603], [13.495, 4.301, 8.596], [10.037, 2.475, 3.023], [7.698, 12.19, 4.084], [4.194, 3.569, 6.623], [2.059, 10.484, 12.674], [13.109, 8.721, 10.938], [11.574, 6.658, 5.473], [9.585, 0.526, 9.386], [8.163, 3.687, 3.766], [0.496, 11.352, 9.003], [12.689, 4.66, 4.718], [8.841, 12.144, 13.287], [4.251, 11.009, 13.193], [3.072, 4.017, 10.406], [7.511, 11.909, 9.622], [8.545, 9.145, 5.558], [3.013, 13.628, 1.963], [11.103, 1.358, 5.939], [10.768, 3.597, 10.821], [7.653, 1.784, 8.795], [12.824, 10.465, 5.944], [9.647, 9.921, 1.673], [6.74, 8.074, 6.587], [5.854, 10.953, 3.405], [7.284, 3.923, 9.734], [13.685, 2.91, 13.03], [11.718, 4.126, 2.698], [12.051, 11.137, 13.473], [3.503, 1.16, 3.089], [2.133, 14.184, 11.106], [10.758, 11.645, 5.77], [7.215, 1.364, 12.555], [5.393, 7.252, 10.057], [0.956, 10.579, 0.324], [1.534, 0.916, 6.212], [11.314, 8.021, 3.631], [8.324, 5.703, 0.96], [4.71, 10.797, 5.512], [11.538, 1.255, 8.298], [7.208, 7.533, 1.994], [4.125, 0.167, 9.995], [6.695, 8.263, 11.876], [1.546, 5.54, 3.405], [0.194, 1.149, 4.297], [0.505, 6.137, 9.181], [5.318, 11.151, 9.312], [10.447, 1.159, 13.494], [13.935, 12.338, 14.373], [12.665, 14.437, 4.884], [7.153, 14.425, 3.531], [13.81, 8.054, 8.618], [11.968, 0.24, 0.562], [0.605, 1.229, 9.973], [5.095, 8.76, 13.473], [6.607, 4.105, 0.738], [7.447, 9.289, 0.492], [11.353, 11.546, 9.659], [1.908, 3.178, 6.808], [13.328, 12.321, 10.506], [2.862, 1.282, 13.891]]}}, "structure_relaxed_by_dft": {"cubic_cell_side_angstrom": 14.437, "positions_angstrom": {"P": [[6.237, 4.483, 12.972], [10.381, 11.656, 0.575], [9.694, 10.236, 7.173], [11.56, 5.1, 9.532], [3.126, 5.572, 11.738], [1.203, 6.605, 1.341], [3.504, 6.241, 3.771], [8.349, 5.606, 8.642], [11.893, 4.013, 12.647], [2.319, 8.581, 6.032]], "S": [[1.116, 4.918, 0.067], [7.146, 6.022, 6.906], [3.57, 6.871, 5.779], [12.251, 5.917, 12.686], [5.53, 2.513, 12.378], [3.058, 9.457, 7.602], [8.74, 7.116, 9.785], [11.416, 9.243, 10.835], [1.251, 0.46, 0.511], [3.337, 7.56, 10.968], [2.592, 7.901, 0.986], [8.752, 12.048, 7.759], [6.255, 1.295, 4.934]], "Se": [[10.482, 3.489, 14.341], [13.235, 8.859, 2.738], [10.874, 13.287, 2.025], [6.982, 0.507, 0.575], [3.713, 2.573, 1.356], [7.708, 2.74, 5.793], [4.577, 4.261, 4.182], [6.894, 12.672, 0.083], [0.291, 7.806, 6.02], [13.501, 7.252, 1.029], [2.226, 9.904, 4.134], [14.399, 11.88, 6.718], [0.922, 5.765, 12.449], [4.69, 13.349, 8.068], [10.184, 4.588, 7.753], [13.46, 0.874, 11.432], [4.291, 5.431, 13.696], [13.415, 4.281, 8.477], [10.004, 2.602, 3.061], [7.2, 12.16, 4.623], [4.113, 3.577, 6.42], [1.994, 10.475, 12.616], [13.46, 8.726, 11.204], [11.555, 6.649, 5.557], [9.275, 0.49, 9.317], [8.278, 3.984, 3.859], [0.568, 11.225, 8.847], [12.627, 4.542, 4.988], [8.924, 12.23, 13.38], [4.189, 11.103, 13.02], [3.516, 4.064, 10.349], [7.62, 11.586, 9.605], [8.296, 9.234, 5.608], [2.375, 13.638, 1.937], [10.806, 1.293, 5.924], [10.855, 3.307, 10.798], [7.455, 1.927, 8.775], [12.958, 10.198, 5.891], [9.553, 10.208, 2.003], [6.72, 8.182, 6.975], [5.525, 11.253, 3.291], [7.274, 3.993, 9.88], [13.688, 2.591, 13.05], [11.869, 4.077, 2.867], [12.04, 11.141, 13.587], [3.345, 0.959, 3.146], [2.338, 14.179, 10.973], [10.817, 11.361, 5.56], [7.298, 1.298, 12.777], [5.309, 7.552, 10.089], [0.981, 10.527, 0.327], [1.257, 1.099, 6.251], [11.282, 7.831, 3.608], [8.448, 5.824, 0.883], [3.567, 11.713, 4.606], [11.27, 1.122, 8.285], [7.234, 7.53, 2.017], [4.344, 0.302, 9.949], [6.711, 8.313, 11.962], [1.316, 5.575, 3.352], [14.345, 1.302, 4.306], [0.601, 5.904, 9.246], [5.424, 11.257, 8.824], [10.314, 1.232, 13.771], [13.948, 12.31, 0.03], [12.482, 0.014, 4.902], [7.5, 14.341, 3.733], [14.22, 8.043, 8.93], [12.076, 0.32, 0.605], [0.71, 1.195, 9.906], [5.121, 8.906, 13.507], [6.787, 4.153, 0.763], [7.53, 9.405, 0.704], [11.442, 11.323, 9.765], [1.822, 3.331, 6.725], [13.441, 12.233, 10.38], [3.016, 1.35, 13.911]]}}, "run_times": ["melt and quench on a learned NEP in LAMMPS, and an anneal on PET-MAD-S 1.6, 6 runs (100 atoms): 872 to 1,520 s each on 4 vCPUs (AMD EPYC).", "r²SCAN+rVV10 relaxation in VASP, 6 runs (100 atoms): 655 to 2,177 s each on 16 vCPUs (AMD EPYC).", "r²SCAN response to a field in VASP, 2 runs (100 atoms): 1,219 to 3,023 s each on 16 vCPUs (AMD EPYC, Intel Xeon).", "r²SCAN+rVV10 force constants in VASP, 2 runs (100 atoms): 894 to 921 s each on 16 vCPUs (AMD EPYC).", "r²SCAN+rVV10 elastic constants in VASP, 6 runs (100 atoms): 582 to 1,234 s each on 16 vCPUs (AMD EPYC, Intel Xeon).", "HSE06 levels in VASP, 4 runs (100 atoms): 105 to 237 s each on 16 vCPUs (AMD EPYC).", "r²SCAN optical spectrum in VASP, 4 runs (100 atoms): 459 to 1,060 s each on 16 vCPUs (AMD EPYC, Intel Xeon).", "r²SCAN response to a field in VASP, with no result, 2 runs: 69 to 10,355 s each on 16 vCPUs (AMD EPYC)."]}